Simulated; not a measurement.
{"formula": "C30H22N8O2", "space_group": "P-1", "property": "electric field gradients and quadrupole couplings", "method": {"name": "r²SCAN+rVV10", "program": "dft", "known_error": "In our tests on 74 crystals, 83 quadrupole couplings of various elements lay typically 10% from the measured ones, and within 25% four times in five, though small ones can be far off."}, "notes": ["The gradients are for atoms at rest. Vzz is the tensor's principal value of largest size. A coupling is the size of eQVzz/h, for the isotope's tabulated quadrupole moment Q (Stone, IAEA, INDC(NDS)-0833, 2021). A site's number counts its element's sites in the structure's order.", "Our tests had no ²H, and no ¹⁴N in a molecule. Where water or a CH₃, NH₃ or NH₄ group turns, a measured coupling is an average, and can be far smaller."], "caution": "Some of these results are doubtful; see the notes after them.", "values": {"sites": {"C1": {"Vzz_1e21_V_per_m2": 3.07, "asymmetry": 0.28}, "C2": {"Vzz_1e21_V_per_m2": 3.05, "asymmetry": 0.68}, "C3": {"Vzz_1e21_V_per_m2": -2.3, "asymmetry": 0.98}, "C4": {"Vzz_1e21_V_per_m2": 3.13, "asymmetry": 0.6}, "C5": {"Vzz_1e21_V_per_m2": 2.29, "asymmetry": 0.59}, "C6": {"Vzz_1e21_V_per_m2": 2.38, "asymmetry": 0.88}, "C7": {"Vzz_1e21_V_per_m2": 2.9, "asymmetry": 0.31}, "C8": {"Vzz_1e21_V_per_m2": 3.11, "asymmetry": 0.08}, "C9": {"Vzz_1e21_V_per_m2": 2.78, "asymmetry": 0.06}, "C10": {"Vzz_1e21_V_per_m2": 2.32, "asymmetry": 0.48}, "C11": {"Vzz_1e21_V_per_m2": 3.4, "asymmetry": 0.02}, "C12": {"Vzz_1e21_V_per_m2": 2.96, "asymmetry": 0.15}, "C13": {"Vzz_1e21_V_per_m2": 3.83, "asymmetry": 0.06}, "C14": {"Vzz_1e21_V_per_m2": 3.11, "asymmetry": 0.11}, "C15": {"Vzz_1e21_V_per_m2": 3.78, "asymmetry": 0.03}, "H1": {"Vzz_1e21_V_per_m2": 2.73, "asymmetry": 0.06, "isotope": "2H", "quadrupole_coupling_size_MHz": 0.189, "highest_NQR_line_MHz": 0.145}, "H2": {"Vzz_1e21_V_per_m2": 2.94, "asymmetry": 0.05, "isotope": "2H", "quadrupole_coupling_size_MHz": 0.203, "highest_NQR_line_MHz": 0.155}, "H3": {"Vzz_1e21_V_per_m2": 2.72, "asymmetry": 0.07, "isotope": "2H", "quadrupole_coupling_size_MHz": 0.188, "highest_NQR_line_MHz": 0.144}, "H4": {"Vzz_1e21_V_per_m2": 2.83, "asymmetry": 0.06, "isotope": "2H", "quadrupole_coupling_size_MHz": 0.196, "highest_NQR_line_MHz": 0.15}, "H5": {"Vzz_1e21_V_per_m2": 2.67, "asymmetry": 0.06, "isotope": "2H", "quadrupole_coupling_size_MHz": 0.184, "highest_NQR_line_MHz": 0.141}, "H6": {"Vzz_1e21_V_per_m2": 3.61, "asymmetry": 0.12, "isotope": "2H", "quadrupole_coupling_size_MHz": 0.25, "highest_NQR_line_MHz": 0.195}, "H7": {"Vzz_1e21_V_per_m2": 3.4, "asymmetry": 0.12, "isotope": "2H", "quadrupole_coupling_size_MHz": 0.235, "highest_NQR_line_MHz": 0.183}, "H8": {"Vzz_1e21_V_per_m2": 2.78, "asymmetry": 0.06, "isotope": "2H", "quadrupole_coupling_size_MHz": 0.192, "highest_NQR_line_MHz": 0.147}, "H9": {"Vzz_1e21_V_per_m2": 2.88, "asymmetry": 0.06, "isotope": "2H", "quadrupole_coupling_size_MHz": 0.199, "highest_NQR_line_MHz": 0.152}, "H10": {"Vzz_1e21_V_per_m2": 2.87, "asymmetry": 0.04, "isotope": "2H", "quadrupole_coupling_size_MHz": 0.198, "highest_NQR_line_MHz": 0.151}, "H11": {"Vzz_1e21_V_per_m2": 2.89, "asymmetry": 0.04, "isotope": "2H", "quadrupole_coupling_size_MHz": 0.2, "highest_NQR_line_MHz": 0.152}, "O": {"Vzz_1e21_V_per_m2": -12.9, "asymmetry": 0.87, "isotope": "17O", "quadrupole_coupling_size_MHz": 7.99, "highest_NQR_line_MHz": 2.16}, "N1": {"Vzz_1e21_V_per_m2": -10.1, "asymmetry": 0.32, "Vzz_axis": "at 58° to its shortest bond (to C)", "isotope": "14N", "quadrupole_coupling_size_MHz": 5.0, "highest_NQR_line_MHz": 4.15}, "N2": {"Vzz_1e21_V_per_m2": -8.83, "asymmetry": 0.21, "Vzz_axis": "at 58° to its shortest bond (to C)", "isotope": "14N", "quadrupole_coupling_size_MHz": 4.37, "highest_NQR_line_MHz": 3.5}, "N3": {"Vzz_1e21_V_per_m2": -9.2, "asymmetry": 0.31, "Vzz_axis": "at 57° to its shortest bond (to C)", "isotope": "14N", "quadrupole_coupling_size_MHz": 4.55, "highest_NQR_line_MHz": 3.77}, "N4": {"Vzz_1e21_V_per_m2": -9.9, "asymmetry": 0.36, "Vzz_axis": "at 57° to its shortest bond (to C)", "isotope": "14N", "quadrupole_coupling_size_MHz": 4.89, "highest_NQR_line_MHz": 4.11}}}, "structure": {"cell": {"a": 5.786, "b": 8.382, "c": 13.459, "alpha": 75.58, "beta": 83.3, "gamma": 68.39}, "sites": [["C", "2i", 0.0564, 0.3078, 0.2852], ["C", "2i", 0.0525, 0.6891, 0.9754], ["C", "2i", 0.0876, 0.4468, 0.4079], ["C", "2i", 0.0762, 0.135, 0.7508], ["C", "2i", 0.1085, 0.2871, 0.1776], ["C", "2i", 0.0993, 0.6097, 0.5301], ["C", "2i", 0.1012, 0.7721, 0.6444], ["C", "2i", 0.1833, 0.25, 0.9804], ["C", "2i", 0.1881, 0.5531, 0.4394], ["C", "2i", 0.1684, 0.914, 0.6653], ["C", "2i", 0.2884, 0.1728, 0.7109], ["C", "2i", 0.3511, 0.235, 0.1378], ["C", "2i", 0.3884, 0.2122, 0.0379], ["C", "2i", 0.3775, 0.9483, 0.6173], ["C", "2i", 0.439, 0.0793, 0.6411], ["H", "2i", 0.0551, 0.7895, 0.1986], ["H", "2i", 0.207, 0.2369, 0.9016], ["H", "2i", 0.2173, 0.6486, 0.0202], ["H", "2i", 0.3261, 0.5978, 0.3914], ["H", "2i", 0.3351, 0.2727, 0.7336], ["H", "2i", 0.3732, 0.5137, 0.2298], ["H", "2i", 0.3834, 0.5128, 0.8358], ["H", "2i", 0.3969, 0.8929, 0.3934], ["H", "2i", 0.5058, 0.2101, 0.1846], ["H", "2i", 0.426, 0.8328, 0.9956], ["H", "2i", 0.4896, 0.8699, 0.5646], ["O", "2i", 0.478, 0.5774, 0.1908], ["N", "2i", 0.0164, 0.0086, 0.7293], ["N", "2i", 0.0906, 0.673, 0.878], ["N", "2i", 0.154, 0.4068, 0.3139], ["N", "2i", 0.181, 0.7254, 0.557]], "relaxed_in": "r²SCAN+rVV10", "starting_structure": "a measured one from the Crystallography Open Database"}, "ground_state": {"method": "r²SCAN+rVV10", "program": "dft", "energy_above_hull_meV_per_atom": 228, "magnetic_order": "none"}, "notes_on_the_results": {"notes": ["By Löwdin's projections, N1's p orbital along the axis of Vzz holds 1.62 electrons, and the two across it 1.13 each on average; N3's p orbital along the axis of Vzz holds 1.58 electrons, and the two across it 1.14 each on average; N4's p orbital along the axis of Vzz holds 1.61 electrons, and the two across it 1.13 each on average. These counts move charge from anions to cations, so they compare only between sites with like neighbours, and to about 0.03 electron. In our tests such counts followed large changes of a gradient, but not always those of about 10%.", "Where the asymmetry is near 1, Vzz's sign and axis say little.", "The remaining notes are on the crystal's structure and ground state.", "Its volume ends 7% smaller than in the measured structure from which it began. The calculation leaves out thermal and zero-point expansion.", "In our tests on crystals of molecules, so narrow a gap in r²SCAN+rVV10 was typically 25 to 40% narrower than HSE06's, which may itself be too narrow."]}, "run_times": {"this_property": ["r²SCAN+rVV10 single point with electric field gradients (62 atoms, 80 k-points): 35 s on 16 vCPUs (AMD EPYC).", "r²SCAN+rVV10 single point (62 atoms, 80 k-points): 45 s on 16 vCPUs (AMD EPYC).", "Together these used 21 vCPU-minutes."]}}